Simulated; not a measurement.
{"film": "amorphous In–Ga oxide (In:Ga = 3:1)", "defect": "one F in place of an O", "series": "F atoms in place of O in amorphous In–Ga oxide (In:Ga = 3:1), from site to site", "method": "Plane-wave PAW DFT in our DFT code, at the one k-point (¼, ¼, ¼) and at the film's own fixed lattice. r²SCAN found the structures, with the middle of a smooth cutoff at 330 eV in the searches and then at 540 eV. HSE06, DD-PBE0 and HISS are single points at those structures, at 510 eV. DD-PBE0 has 1/ε∞ = 0.255 of exact exchange, by the film's calculated ε∞, and HISS is a double range-separated hybrid. An even number of electrons was relaxed without spin, and then tested for a lower magnetic state in r²SCAN, but not in the hybrids. \"HSE06, relaxed\" is no single point, but has each structure converged again in HSE06. At each charge DFT relaxed starting structures about the site. Where a first round of those gave a form of the wanted sort, with an even number of electrons, a learned potential proposed more. The lowest form of that sort was taken, which needn't be the lowest in the cell. Where hops were searched, it then settled, step by step, into any lower minimum that it reaches with its charge kept, either over less than 0.2 eV or, if that minimum is no hop away, by a way no higher than its lowest hop. The film wasn't annealed about it. At +1 it's the ion F⁻ at the chosen O's site, or within 2.5 Å of it. At −1, r²SCAN searched for a form that traps two further electrons on metals, of which one lies within 4.2 Å of that site or of the ion. Where there is none, or the level (+1/−1) lies over the conduction edge, it's a shallow donor as far as this search shows, and any such trap is at most metastable. Its starts had the ion at or beside its site, so that form and level are for an ion that has had no time to diffuse away. Parting into a neutral vacancy and a distant ion is often lower, and is estimated apart, where both were calculated. That adds the vacancy's formation energy to that of the added ion that is its cell's lowest in r²SCAN, with no interaction or barrier. Charge 0 wasn't searched, since all three traps of one electron that we tested gave it to the band in a larger cell. A formation energy has the Fermi level at the same method's conduction edge, counts F from ½F₂ and O from ½O₂ at rest, and has Kumagai and Oba's correction for a charge's images. A level (q/q′) is the Fermi level at which those charges' lowest forms tie. Unless they say otherwise, levels are counted from the same method's conduction edge in the perfect cell, with its atoms at rest, so a positive one is in the band. The valence edge is that cell's highest filled level, and a level under it means that the holes would rather be in the band. Two charges' forms may lie at different places, and what is calculated from both then includes the energy of that move. The edges are from a 2×2×2 mesh through Γ. Electrons that spread over more than a quarter of the atoms are the band's, and give no value. Atoms' charges and spins, lengths and harmonic wavenumbers are r²SCAN's, the last with all but the defect's own atoms held. A free energy adds the ideal gases, those atoms' modes and an O₂'s spin states, less the chosen O's three modes for each O of the film that those atoms include or replace, and no other change in the film's vibrations or edges. To see whether the glass itself had relaxed, each of r²SCAN's forms was undone and relaxed, which can miss a gain. A form one hop away wasn't, and may include one. It's the end of a hop that was recorded, and others may end lower. In, Ga and Zn count as bonded to O, F or N within 2.65, 2.35 and 2.5 Å, and to Cl within 0.35 more. Two anions are bonded within 2.1 Å, or 2.3 with Cl. A metal's count of O leaves out an added O₂. Its bond to O is broken or made if it passes that length by 0.15 Å on both sides. Coordinates are in Å from the middle of the defect's anions, or from the O that has most of a lone hole, as are a form's distances to the chosen site and to other forms. The film's change leaves out any atom that is added or taken out, with its bonds.", "film's_making": "The film is modelled by 8 cubic, periodic and stoichiometric cells of 180 atoms, with no surface and no hydrogen of their own. A learned potential cooled each from a melt, at 10 K/ps from 1,900 to 700 K, at no pressure. r²SCAN relaxed the cells to zero pressure, though a cube keeps a shear stress of about 1 GPa, and aged them: it put a vacancy (neutral, and +2) or a proton at each O, or a hydride beside each metal atom, relaxed, undid that and relaxed again, and kept any form that was over 0.04 eV lower with no O–O or metal–metal bond. A wider search can still find lower ones. A sputtered or ALD film isn't made so, and its structure may differ.", "known_errors": "At 30 sites of ten such defects in three compositions, r²SCAN's search was repeated with up to twice the starts and other random shakes. Of their 55 forms, 51 kept their energy within 0.05 eV. The other four differed by 0.3 to 0.5 eV (20 to 35% of r²SCAN's mean gap), two each way, so a search can miss a lower form. The two that fell were among the five traps beside F or Cl, so the level (+1/−1) may well be too high, there by 0.15 eV. In cells four times as large, relaxed again in r²SCAN at the lower cutoff and with no new search, 55 formation energies moved by 0.13 eV, and 39 levels by 0.12 (root mean squares; both about 9% of that gap). Those of charged added O, of two holes and of two trapped electrons moved by up to 0.5. At the same structures, 16 r²SCAN levels differed in VASP by 0.04 eV, and 47 formation energies by 0.08 (root mean squares; 3 and 6% of that gap). From each method's conduction edge, 27 two-electron levels of added O, and of N, F or Cl in an O's place, lay on average 0.60 eV higher in r²SCAN than in the RPA with G₀W₀'s edge, and 0.42 higher in HSE06 (20 and 14% of G₀W₀'s gap). DD-PBE0's and HISS's differed from the RPA's by 2 and 4% of it (root mean squares).", "lab_check": "No energy or level of this defect in an amorphous film was compared with a measurement, so those and their trends with composition are unchecked. In crystals, the enthalpies of making ZnF₂ and GaF₃ from their metals' oxides and F₂, with O₂ given off, were compared with measured ones, at 298 K and with r²SCAN's harmonic modes. HSE06's were 2.5% off (0.05 eV for each F; a root mean square), within our bar of 0.2 eV, r²SCAN's and DD-PBE0's 3%, and HISS's 6%. In crystalline In₂O₃ and ZnO, r²SCAN's search found no form that traps further electrons. That agrees with measured films of In₂O₃ and (Mg,Zn)O, in which F is a shallow donor, though most of their F gives no carrier. HSE06's gap of amorphous InGaZnO₄ is 21% under measured ones, and DD-PBE0's and HISS's are 8 to 9% over.", "cell": {"atoms": "In54 Ga18 O108", "side_Å": 13.28, "film's_density_g/cm³": 6.51}, "site": "cell 6, site 172 (In3Ga), an O that was chosen at random, apart from its cell's others", "that_O_in_the_perfect_film": {"its_metals_(and_how_many_O_each_has)": "Ga at 1.97 Å (6 O), In at 2.12 Å (6 O), In at 2.19 Å (6 O), In at 2.32 Å (6 O)", "Bader_charge_e": -1.3, "electron's_potential_energy_over_the_mean_at_O_eV": 0.42, "atoms_within_3.5_Å_of_it_xyz": "O 0.00 0.00 0.00; Ga -0.84 1.45 -1.03; In 0.01 -1.48 -1.52; In -1.55 -0.85 1.29; In 0.90 1.29 1.70; O -2.48 0.94 0.06; O -0.95 0.23 -2.51; O 1.73 -0.60 2.04; O -0.47 2.74 0.42; O -0.96 0.87 2.54; O -0.94 -2.73 0.08; O 2.26 2.19 0.54; O 0.68 2.36 -2.05; O 1.70 -0.85 -2.60; In 3.19 -0.98 0.69"}, "cell's_gap_eV": {"r²SCAN": 1.39, "HSE06": 2.37, "DD-PBE0": 3.1, "HISS": 3.29, "HSE06, relaxed": 2.41}, "calculated_static_permittivity_in_the_correction": 15.0, "charges": [{"charge": "+1", "starting_structures": "26", "it_is": "a fluoride ion", "its_anions": [{"atom": "F", "its_metals_(and_how_many_O_each_has)": "Ga at 2.12 Å (5 O), In at 2.20 Å (5 O), In at 2.41 Å (6 O), In at 2.44 Å (5 O)", "Bader_charge_e": -0.81}], "from_the_chosen_site_Å": 0.15, "film's_change": {"furthest_move": "O by 0.17 Å"}, "atoms_within_3.5_Å_xyz": "F 0.00 0.00 0.00; Ga -1.02 1.53 -1.05; In -0.16 -1.54 -1.56; In -1.74 -0.91 1.40; In 0.81 1.35 1.86; O 1.51 -0.62 2.03; O -2.49 0.81 0.11; O -1.07 0.21 -2.40; O -0.59 2.66 0.47; O -1.06 -2.61 0.10; O -1.06 0.82 2.57; O 2.10 2.13 0.55; O 1.55 -0.87 -2.53; O 0.51 2.37 -2.00; In 3.05 -0.98 0.75", "its_own_atoms'_wavenumbers_cm⁻¹": [367, 301, 217], "formation_energy_eV": {"r²SCAN": -1.77, "HSE06": -1.6, "DD-PBE0": -1.29, "HISS": -1.29, "HSE06, relaxed": -1.57}, "of_which_the_images'_correction_in_r²SCAN_eV": 0.1, "to_add_for_a_free_energy_eV": {"against": "1 bar of F₂ and 0.2 bar of O₂", "100 °C": -0.06}}, {"charge": "−1", "starting_structures": "45, of which 32 shared their charge with a band, or had no bond to hold it", "it_is": "a fluoride ion, with two electrons trapped near it", "its_anions": [{"atom": "F", "its_metals_(and_how_many_O_each_has)": "Ga at 2.01 Å (5 O), In at 2.24 Å (5 O), In at 2.30 Å (4 O)", "Bader_charge_e": -0.82}], "trapped_electrons": {"of_the_highest_filled_level": "In with 4 O has 20% (and gains 0.59 e), In with 5 O has 15% (and gains 0.44 e)", "closest_of_those_metals": "In–In at 3.04 Å, against 3.28 in the perfect film"}, "from_the_chosen_site_Å": 0.71, "film's_change": {"furthest_move": "O by 1.76 Å", "move_over_0.5_Å": "1 O", "bonds_broken": "3 In–O", "bonds_made": "3 In–O"}, "atoms_within_3.5_Å_xyz": "F 0.00 0.00 0.00; Ga -1.36 1.17 -0.91; In 0.51 0.95 1.96; In -0.60 -1.90 -1.15; O -0.99 2.37 0.58; O 1.15 -1.05 2.14; O -1.47 -0.21 -2.22; O 0.16 1.96 -1.92; O 1.79 2.01 0.86; In -2.03 -1.35 1.48; O -2.82 0.42 0.25; O 1.12 -1.32 -2.30; O -1.38 0.41 2.68; In 2.66 -1.53 0.86", "its_own_atoms'_wavenumbers_cm⁻¹": [374, 324, 193], "trapped_electrons'_Kohn–Sham_level_from_the_conduction_edge_eV": {"r²SCAN": -0.13, "HSE06": -0.58, "DD-PBE0": -1.25, "HISS": -1.03, "HSE06, relaxed": -0.7}, "formation_energy_eV": {"r²SCAN": 0.92, "HSE06": 0.82, "DD-PBE0": 0.52, "HISS": 0.67, "HSE06, relaxed": 0.75}, "of_which_the_images'_correction_in_r²SCAN_eV": 0.05, "to_add_for_a_free_energy_eV": {"against": "1 bar of F₂ and 0.2 bar of O₂", "100 °C": -0.07}}], "between_the_charges'_forms_in_r²SCAN_Å": {"+1 and −1": 0.6}, "levels_from_the_conduction_edge_eV": {"(+1/−1)": {"r²SCAN": 1.35, "HSE06": 1.21, "DD-PBE0": 0.9, "HISS": 0.98, "HSE06, relaxed": 1.16}}, "stablest_of_these_charges_at_the_conduction_edge,_before_any_hop": {"r²SCAN": "+1", "HSE06": "+1", "DD-PBE0": "+1", "HISS": "+1", "HSE06, relaxed": "+1"}, "those_methods_agree_on_it": true, "formation_energy_of_this_site's_bare_vacancy,_before_any_settling_elsewhere,_by_charge_eV": {"+2": {"r²SCAN": 1.9, "HSE06": 1.75, "DD-PBE0": 2.39, "HISS": 2.45, "HSE06, relaxed": 1.79}}, "energy_of_filling_it_from_½F₂,_with_electrons_at_the_conduction_edge_eV": {"from charge +2 to +1": {"r²SCAN": -3.67, "HSE06": -3.35, "DD-PBE0": -3.68, "HISS": -3.74, "HSE06, relaxed": -3.37}}, "repeats": [{"method": "Exact exchange with RPA correlation in our DFT code, on r²SCAN's orbitals, with a screening cutoff of 200 eV and at the same k-point and structures. The program warns of so coarse a mesh, but in one InGaZnO₄ cell a 2×2×2 one moved a level and two barriers of vacancies or H by under 0.01 eV (about 1% of a barrier). The gap and the edge are G₀W₀'s, on r²SCAN, with a 2×2×2 mesh and a screening cutoff of 100 eV, and the images' correction is r²SCAN's.", "cell's_gap_eV": 2.67, "level_(+1/−1)_from_the_conduction_edge_eV": 0.9}], "notes": ["At charge −1, in r²SCAN, the highest filled level lies over the conduction edge or within 0.3 eV of it, so in a larger cell the band may take its electrons.", "In r²SCAN, HSE06, DD-PBE0, HISS and relaxed HSE06 it's a shallow donor here, unless the ion can leave its site behind, and this form at −1 is at most metastable."], "note_on_the_runs": "A run of rough relaxations has up to four, with the time of all and the steps of the longest.", "run_times": ["rough r²SCAN relaxations of a search, in our DFT code, 23 runs (180 atoms): 180 to 1,867 s each on 4 vCPUs (AMD EPYC, Intel Xeon).", "relaxations with a learned potential, and not DFT (180 atoms): 6 s on one shared H100.", "r²SCAN relaxation and single point, in our DFT code, 3 runs (180 atoms): 269 to 357 s each on 8 vCPUs (AMD EPYC, Intel Xeon).", "single points in HSE06, DD-PBE0, HISS, with the search for lower states, in our DFT code, 2 runs (180 atoms): 45 to 51 s each on one H100.", "HSE06 relaxation and single point, in our DFT code, 2 runs (180 atoms): 24 to 29 s each on one H100.", "r²SCAN force constants by finite differences, in our DFT code, 3 runs (180 atoms): 217 to 361 s each on 8 vCPUs (AMD EPYC).", "the molecule F₂ in each method, with its modes, in our DFT code (2 atoms): 210 s on 8 vCPUs (AMD EPYC 9755).", "the molecule O₂ in each method, in our DFT code (2 atoms): 43 s on one H200.", "single point with r²SCAN, then GW, in our DFT code (180 atoms): 52 s on one H200.", "single point with r²SCAN, then the RPA, in our DFT code, 2 runs (180 atoms): 344 to 355 s each on one H100.", "rough r²SCAN relaxations of a search, in our DFT code (180 atoms): 71 s on 8 vCPUs (AMD EPYC).", "single points in HSE06, DD-PBE0, HISS, with the search for lower states, in our DFT code (180 atoms): 37 s on one H200.", "HSE06 relaxation and single point, in our DFT code (180 atoms): 20 s on one H200.", "single points in r²SCAN, HSE06, DD-PBE0, HISS, with the search for lower states, in our DFT code (180 atoms): 144 s on one H200.", "single points in HSE06, with the search for lower states, in our DFT code (180 atoms): 40 s on one H200."]}